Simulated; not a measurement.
{"formula": "Fe4Al13", "space_group": "C2/m", "property": "sound speeds, the Debye temperature, and rough estimates of the thermal conductivity", "method": {"name": "Christoffel's equation for sound, starting from the crystal as relaxed in PBEsol", "program": "dft", "run_in": "PBEsol", "by_quantity": ["Debye temperature, longitudinal speed of sound, transverse speed of sound: PBEsol, from the elastic constants"], "in_general": "The elastic constants, from strained cells in the ground state's own method, give the speeds and the Debye temperature. Cahill's model gives the conductivity of a glass, and Slack's formula a rough one for the crystal, with no scattering calculated and the anharmonicity guessed from Poisson's ratio. In our test on 51 measured crystals, with r²SCAN's elastic constants, Slack's was typically off by a factor of 2.6, either way. The ground state's own program gives the stresses. Our own scripts fit the elastic constants to them, and apply the published formulas."}, "caution": "Some of these results are doubtful; see the notes after them.", "values": {"longitudinal_sound_speed_of_a_polycrystal_in_km/s": 7.72, "shear_sound_speed_of_a_polycrystal_in_km/s": 4.49, "Debye_mean_of_the_sound_speeds_in_km/s": 4.97, "highest_sound_speed_in_any_direction_in_km/s": 8.15, "lowest_sound_speed_in_any_direction_in_km/s": 4.11, "acoustic_impedance_of_a_polycrystal_in_MRayl": 30.8, "Debye_temperature_from_the_elastic_constants_in_K": 614, "least_lattice_thermal_conductivity_at_300_K_by_Cahill's_model_in_W/(m_K)": 1.26, "lattice_thermal_conductivity_at_300_K_by_Slack's_formula_in_W/(m_K)": null}, "structure": {"cell": {"a": 15.312, "b": 7.96, "c": 12.33, "beta": 107.67}, "sites": [["Fe", "4i", 0.0978, 0, 0.5148], ["Fe", "4i", 0.0986, 0, 0.8763], ["Fe", "4i", 0.4094, 0, 0.5123], ["Fe", "4i", 0.4148, 0, 0.117], ["Fe", "8j", 0.1803, 0.2939, 0.2222], ["Al", "2a", 0, 0, 0], ["Al", "4h", 0, 0.2498, 0.5], ["Al", "4i", 0.0213, 0, 0.6699], ["Al", "4i", 0.1768, 0, 0.2191], ["Al", "4i", 0.1952, 0, 0.7275], ["Al", "4i", 0.2592, 0, 0.5393], ["Al", "4i", 0.263, 0, 0.9639], ["Al", "4i", 0.4125, 0, 0.7118], ["Al", "4i", 0.4263, 0, 0.9198], ["Al", "4i", 0.4353, 0, 0.3271], ["Al", "8j", 0.0077, 0.2334, 0.1698], ["Al", "8j", 0.132, 0.2117, 0.3904], ["Al", "8j", 0.137, 0.2183, 0.0221], ["Al", "8j", 0.1781, 0.2809, 0.8345], ["Al", "8j", 0.1854, 0.2828, 0.6107]], "relaxed_in": "PBEsol", "starting_structure": "a calculated one from the Materials Project"}, "notes_on_the_results": {"notes": ["Sound, from the elastic constants by the DFT code's PBEsol: in a polycrystal 7.72 km/s lengthwise and 4.49 in shear, from a bulk modulus of 130 GPa, a shear modulus of 80.6 GPa and a density of 3.99 g/cm³. Its acoustic impedance is 30.8 MRayl.", "The three waves' speeds in km/s are 7.93, 4.49 and 4.49 along a; 7.69, 4.49 and 4.11 along b; 8.14, 4.50 and 4.15 along c. Over all directions they range from 4.11 to 8.15.", "Debye temperature: 614 K, from a mean speed of 4.97 km/s, which is over the single crystal's directions and weights the slowest waves most.", "Cahill's model gives 1.26 W/(m K) at 300 K for the conductivity that its lattice would have as a glass, which is roughly the least that it could have.", "In PBEsol it is a metal, whose electrons carry and scatter heat, so Slack's estimate is left out.", "A strain moves atoms by up to 0.08 Å, so a constant may depend on the strain's size."]}, "run_times": {"this_calculation": ["PBEsol relaxation in a fixed cell for the elastic constants, 9 runs (51 atoms, 245 k-points): from 3.1 min (5 steps) to 8.9 min (6 steps) on 16 vCPUs (AMD EPYC), summing to 48 min.", "PBEsol single point for the elastic constants (51 atoms, 245 k-points): 61 s on 16 vCPUs (AMD EPYC).", "Together these used 13 vCPU-hours."]}}